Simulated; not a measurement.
{"formula": "TaPd5Pt2", "space_group": "Pbam", "property": "electric field gradients and quadrupole couplings", "method": {"name": "r²SCAN", "program": "our DFT code", "known_error": "These runs use's own PAW data, which differ from the ground state's."}, "notes": ["The gradients are for atoms at rest. Vzz is the tensor's principal value of largest size. A coupling is the size of eQVzz/h, for the isotope's tabulated quadrupole moment Q (Stone, IAEA, INDC(NDS)-0833, 2021). A site's number counts its element's sites in the structure's order.", "Spin–orbit coupling is left out, which can move the gradients at and beside Ta and Pt. In our tests it moved some heavy elements' by next to nothing, and Bi's in Bi₂Se₃ by over half.", "We haven't compared a gradient at Pt with measurement, so the known error doesn't cover it."], "caution": "Some of these results are doubtful; see the notes after them.", "structure": {"cell": {"a": 5.589, "b": 11.133, "c": 3.904}, "sites": [["Ta", "2a", 0, 0, 0], ["Pd", "2c", 0, 0.5, 0], ["Pd", "4g", 0.0029, 0.2445, 0], ["Pd", "4h", 0.2475, 0.6253, 0.5], ["Pt", "4h", 0.2422, 0.8802, 0.5]], "relaxed_in": "r²SCAN", "starting_structure": "a calculated one from the Open Quantum Materials Database"}, "values": {"sites": {"Ta": {"Vzz_1e21_V_per_m2": 10.8, "asymmetry": 0.19, "isotope": "181Ta", "quadrupole_coupling_size_MHz": 826, "highest_NQR_line_MHz": 176}, "Pd1": {"Vzz_1e21_V_per_m2": 7.49, "asymmetry": 0.19, "isotope": "105Pd", "quadrupole_coupling_size_MHz": 120, "highest_NQR_line_MHz": 35.6}, "Pd2": {"Vzz_1e21_V_per_m2": 4.93, "asymmetry": 0.4, "isotope": "105Pd", "quadrupole_coupling_size_MHz": 78.6, "highest_NQR_line_MHz": 22.9}, "Pd3": {"Vzz_1e21_V_per_m2": -4.69, "asymmetry": 0.04, "isotope": "105Pd", "quadrupole_coupling_size_MHz": 74.9, "highest_NQR_line_MHz": 22.5}, "Pt": {"Vzz_1e21_V_per_m2": -9.82, "asymmetry": 0.07, "Vzz_axis": "at 38° to its shortest bond (to Pd)"}}}, "ground_state": {"method": "r²SCAN", "program": "our DFT code", "energy_above_hull_meV_per_atom": 5, "magnetic_order": "none"}, "notes_on_the_results": {"notes": ["Among the atoms of Pt, Vzz lies along 2 different directions.", "By Löwdin's projections in our DFT code, Pt's d orbitals hold 8.98 electrons, and dxy + dx²−y² − (dxz + dyz)/2 − dz² is −0.04, with z along the axis of Vzz. These counts move charge from anions to cations, so they compare only between sites with like neighbours, and to about 0.03 electron. A positive imbalance makes Vzz more positive, but uneven p orbitals, which aren't counted, often outweigh it.", "The gradient at Pd1, Pd2, Pd3 and Pt is what is left of large parts that cancel. In our repeats of gradients over 0.3 × 10²¹ V/m² that passed our other checks, our DFT code's and VASP's sizes differed by over a quarter at 3 of 36 sites of Pd.", "At Ta, Pd1, Pd2 and Pd3, a coarser mesh of k-points may change the gradient by up to a quarter, or by 0.04 × 10²¹ V/m² where it is small."]}, "run_times": {"this_property": ["Our DFT code, r²SCAN single point with electric field gradients (16 atoms, 800 k-points): 2.6 min on 4 vCPUs (Intel Xeon).", "Our DFT code, r²SCAN single point with electric field gradients on a coarser k-mesh as a check (16 atoms, 378 k-points): 9.0 min on 4 vCPUs (Intel Xeon).", "Our DFT code, r²SCAN single point (16 atoms, 378 k-points): 29 s on 16 vCPUs (Intel Xeon).", "Together these used 54 vCPU-minutes."]}}